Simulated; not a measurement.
{"formula": "CuMg4O5", "space_group": "C2/m", "property": "refractive index and optical absorption", "method": {"name": "r²SCAN by independent particles, moved to HSE06's gap, without excitons, local fields, phonons or spin–orbit coupling", "program": "dft", "known_error": "We have no test on magnets, and in our tests on 54 other crystals with direct gaps over 1.2 eV, it missed the refractive index measured below the gap by 3% on average."}, "notes": ["The onsets share the error of HSE06's gap. In our tests on nine magnetic oxides of copper, HSE06's gap was always wider than the measured one, by 1.4 eV on average.", "The remaining notes are on the crystal's structure and ground state.", "r²SCAN can choose the wrong magnetic order, or give one to a crystal that really has none."], "caution": "Some of these results are doubtful; see the notes after them.", "structure": {"cell": {"a": 15.136, "b": 4.151, "c": 3.013, "beta": 97.67}, "sites": [["Cu", "2a", 0, 0, 0], ["Mg", "4i", 0.2007, 0, 0.2177], ["Mg", "4i", 0.3995, 0, 0.3806], ["O", "2b", 0, 0.5, 0], ["O", "4i", 0.1038, 0, 0.6681], ["O", "4i", 0.2999, 0, 0.7848]], "relaxed_in": "r²SCAN", "starting_structure": "a calculated one from the Alexandria database"}, "values": {"refractive_index_at_long_wavelengths": 1.85, "electronic_permittivity": 3.43, "refractive_index_at_589_nm": 1.91, "refractive_index_at_589_nm_by_polarisation": {"at 37° from c": 1.72, "at 30° from a": 1.83, "along b": 2.15}, "birefringence_at_long_wavelengths": 0.33, "birefringence_at_589_nm": 0.433, "abbe_number": 17, "onset_of_direct_absorption_at_1_per_μm_eV": 3.68, "onset_above_band_gap_eV": 0.05, "onset_of_direct_absorption_at_10_per_μm_eV": 3.7, "direct_absorption_at_589_nm_per_μm": 0, "efficiency_of_an_ideal_solar_cell_0.5_μm_thick_by_direct_absorption_percent": 0.5}, "ground_state": {"method": "r²SCAN", "program": "dft", "energy_above_hull_meV_per_atom": 37, "magnetic_order": "antiferromagnetic"}, "notes_on_the_results": {"notes": ["Every transition is moved up by 2.41 eV, which makes the least direct gap 3.68 eV, as in HSE06. The band gap in HSE06 is 3.63 eV, and without phonons nothing is absorbed between the two.", "The transition across r²SCAN's least direct gap is forbidden or nearly so: its Kane energy 2|p|²/m is under 0.01 eV. No transition at that point up to 3.0 eV higher has a mean Kane energy of 1 eV. But absorption is strong just above that gap, so the transition across the least direct gap doesn't describe the edge.", "Some polarisation reaches 1 per μm at 3.68 eV, and at 4.22 eV all of them do, a spread of 0.53 eV. The first polarisation lies along b and the last nearly perpendicular to the bc plane, 89° apart. In between, the strongest absorption falls back to 0.01 per μm, at 3.98 eV.", "Up to 11 eV, the mean ε₂, smoothed, has peaks of 1.8 at 3.8 eV, 5.3 at 4.2 eV and 1.3 at 6.0 eV.", "The shift exceeds the gap that it corrects, so the strength of the absorption near the edge is uncertain. Where that absorption is strong, the index is uncertain too, even at long wavelengths. In a magnet one shift for all transitions is crude, and those within an ion's own shell, which colour many such crystals, are missing.", "The remaining notes are on the crystal's structure and ground state.", "The crystal's relaxation began in space group Immm with 10 atoms in the primitive cell, and didn't keep that symmetry.", "Against the structure on which the magnetic orders were first compared, the lowest one's relaxation strains the crystal by up to 4.4% and shifts atoms by up to 0.19 Å.", "Without a U, the gap in r²SCAN of a compound with moments on an open d shell can be several times too narrow."]}, "run_times": {"this_property": ["HSE06 single point with band energies (40 atoms, 3×3×3 k-mesh, bands at 9 k-points, spin-polarised): 85 s on 32 vCPUs (AMD EPYC).", "r²SCAN single point with independent-particle optics, 2 runs (40 atoms, 120 k-points, spin-polarised): 85 s (1 k-point for the optics, 48 empty bands) and 71 min (94 empty bands) on 16 vCPUs (AMD EPYC).", "Together these used 20 vCPU-hours."]}}